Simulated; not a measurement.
{"formula": "(N2H6)2(N2H5)2(P6O18)", "space_group": "P-1", "property": "refractive index and optical absorption", "method": {"name": "r²SCAN+rVV10 by independent particles, moved to HSE06's gap, without excitons, local fields, phonons or spin–orbit coupling", "program": "dft", "known_error": "In our tests on three crystals of molecules or rare-gas atoms the refractive index was 6 to 9% too high, partly because their relaxed cells are denser than the measured ones."}, "notes": ["The onsets rest on HSE06's gap, which is too narrow in such crystals, and leave out excitons, which lower a real edge and so take back much of that error, or reverse it. In our two tests, that gap lay 0.3 and 0.4 eV above the measured edge of absorption.", "The remaining notes are on the crystal's structure and ground state.", "In a crystal of molecules, the gap in r²SCAN+rVV10 was typically 35 to 45% narrower than by G₀W₀ in our tests."], "values": {"refractive_index_at_long_wavelengths": 1.54, "electronic_permittivity": 2.38, "refractive_index_at_589_nm": 1.55, "refractive_index_at_589_nm_by_polarisation": {"at 44° from a": 1.55, "at 44° from c": 1.55, "at 26° from b": 1.56}, "birefringence_at_long_wavelengths": 0.012, "birefringence_at_589_nm": 0.012, "abbe_number": 83, "onset_of_direct_absorption_at_1_per_μm_eV": 8.02, "onset_above_band_gap_eV": 1.03, "onset_of_direct_absorption_at_10_per_μm_eV": 8.97, "direct_absorption_at_589_nm_per_μm": 0, "efficiency_of_an_ideal_solar_cell_0.5_μm_thick_by_direct_absorption_percent": 0.0}, "structure": {"cell": {"a": 7.857, "b": 8.075, "c": 8.433, "alpha": 78.31, "beta": 74.61, "gamma": 86.36}, "sites": [["P", "2i", 0.0383, 0.1893, 0.1487], ["P", "2i", 0.1616, 0.7109, 0.5385], ["P", "2i", 0.3064, 0.0051, 0.3026], ["O", "2i", 0.0011, 0.2908, 0.2996], ["O", "2i", 0.0911, 0.6661, 0.4054], ["O", "2i", 0.1285, 0.878, 0.8648], ["O", "2i", 0.1476, 0.0253, 0.2129], ["O", "2i", 0.1539, 0.2992, 0.0008], ["O", "2i", 0.2098, 0.9109, 0.4902], ["O", "2i", 0.3135, 0.6127, 0.5854], ["O", "2i", 0.3628, 0.1725, 0.3159], ["O", "2i", 0.4403, 0.8877, 0.2207], ["N", "2i", 0.1818, 0.2135, 0.7093], ["N", "2i", 0.3275, 0.5495, 0.1126], ["N", "2i", 0.3447, 0.2814, 0.5973], ["N", "2i", 0.3921, 0.7005, 0.9915], ["H", "2i", 0.0741, 0.2565, 0.6565], ["H", "2i", 0.1647, 0.2543, 0.825], ["H", "2i", 0.1861, 0.0818, 0.7377], ["H", "2i", 0.2433, 0.5877, 0.2141], ["H", "2i", 0.2555, 0.4856, 0.0602], ["H", "2i", 0.2968, 0.7652, 0.9366], ["H", "2i", 0.3388, 0.4151, 0.5839], ["H", "2i", 0.3618, 0.2445, 0.4808], ["H", "2i", 0.4353, 0.7802, 0.0541], ["H", "2i", 0.4457, 0.2315, 0.6528], ["H", "2i", 0.4963, 0.6669, 0.9002]], "relaxed_in": "r²SCAN+rVV10", "starting_structure": "a measured one from the Crystallography Open Database"}, "ground_state": {"method": "r²SCAN+rVV10", "program": "dft", "energy_above_hull_meV_per_atom": 108, "magnetic_order": "none"}, "notes_on_the_results": {"notes": ["Every transition is moved up by 1.30 eV, which makes the least direct gap 7.00 eV, as in HSE06. That is also its band gap, to within 0.02 eV.", "The transition across r²SCAN+rVV10's least direct gap, at Γ, is forbidden or nearly so: its Kane energy 2|p|²/m is under 0.01 eV. The first transition at that point whose mean Kane energy is 1 eV or more lies 2.12 eV higher.", "Direct absorption that is under 1 per μm, but can still matter in a thick piece, begins at the least direct gap of 7.00 eV.", "Some polarisation reaches 1 per μm at 7.41 eV, and at 8.31 eV all of them do, a spread of 0.90 eV. The first polarisation lies at 34° from a and the last at 27° from c, 78° apart. In between, the strongest absorption falls back to 1.4 per μm, at 7.88 eV.", "Up to 14 eV, the mean ε₂, smoothed by 0.1 eV, has a peak of 2.6 at 11.2 eV."]}, "run_times": {"this_property": ["HSE06 single point with band energies (54 atoms, 12 k-points, bands at 6 k-points): 27 s on 16 vCPUs (AMD EPYC).", "r²SCAN+rVV10 single point with independent-particle optics (54 atoms, 36 k-points, 18-point k-mesh for the optics, 233 bands, k·p interpolation between the k-points): 47 s on 16 vCPUs (AMD EPYC).", "r²SCAN+rVV10 single point with independent-particle optics (54 atoms, 36 k-points, 1 k-point for the optics, 92 empty bands): 30 s on 16 vCPUs (AMD EPYC).", "Together these used 28 vCPU-minutes."]}}